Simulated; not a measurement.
{"what": "Modifying a surface, as before an etch: added HCl, on a rearranged form of bare monoclinic HfO₂(001)", "coverage": "9 HCl molecules in the cell, which is 8.5 per nm², or 9/4 for each (1×1) cell of the unreconstructed face", "series": "The coverage changes, through 1, 3, 6, 9 and 12 in the cell.", "method": "Plane-wave PAW DFT in our DFT code, with a smooth cutoff centred on 570 eV, a Γ-centred 2×2 mesh, a dipole correction, and Gaussian smearing of 0.02 eV, extrapolated to zero. Slabs and gases were relaxed in r²SCAN+rVV10. RPBE, rev-vdW-DF2 and HSE06 are single points on the r²SCAN+rVV10 structures and lattice, and of those only rev-vdW-DF2 has dispersion. The cell keeps the untreated lattice, so a modified layer can be strained. Energies have no zero-point, thermal or spin–orbit terms, and none is a barrier. Each slab's energy had a search for lower electronic states, spin-polarised ones included (a lighter one in HSE06). Each gas is the lowest of a few shapes, in each functional's own lowest spin, which needn't be the measured ground state.", "starting_surface": "Hf₃₂O₆₄, over 105.5 Å². The slab was cut from the bulk crystal, with 4 trilayers, of which the lowest is held. Its back is bare and relaxed. All that, and any count in its name, describes the surface as it was first made. A further search with nothing added, on learned potentials and then in DFT, found a rearranged form, which is the start here. Its energy against the first, in eV a cell, is -0.35 in r²SCAN+rVV10, -0.07 in RPBE and -0.15 in rev-vdW-DF2. Back bonds broken: 2 Hf–O. New ones: 2 Hf–O. A real surface needn't have this form.", "search": "Basin hopping with short anneals, on the learned potentials PET-MAD-XS and PET-MAD-S (1.6), which have no spin, tried 10,935 structures, with the added atoms on the surface, in its bonds and beneath it. From the lowest, 200 more were tried on another learned potential. The lowest from a search that began on the surface as it was first made was a start and a candidate too. The lowest structures on like materials, at a neighbouring coverage (after a further search) and with other added elements were also tried here, first on a learned potential. The structure shown was missed by this coverage's own search, and made from the lowest on a material with other elements of the same groups. The surface's own atoms could move, but none was added or lost. A structure didn't count if a molecule had come off (but for a hydride that hydrogen bonds hold), if two like added atoms had bonded, if one lay among the held atoms, or if it stood over 6 Å above the starting top. DFT calculated 21 of them and relaxed 16, with PET-MAD-S choosing the optimiser's steps. The lowest in this cell needn't be the real surface's form, nor one that it can reach.", "known_errors": "This surface's values haven't been checked against measurements. On elemental metals, r²SCAN+rVV10 overbound 14 measured adatoms by a mean 12% of their bonds (0.41 eV), and RPBE erred by 5%. Against nine measured enthalpies of reactions among main-group gases, the bare electronic energies were off by a mean 2% (0.16 eV) in r²SCAN+rVV10, 8% in RPBE, 5% in rev-vdW-DF2 and 2% in HSE06. Against four of tungsten's fluorides, which also lack spin–orbit coupling, r²SCAN+rVV10 overbound by a mean 7% (0.9 eV). Removal energies haven't been checked against measurements, and aren't etch rates. They can jump by several eV between coverages, with how well the hole heals. Of about 1,600 whose remaining atoms another calculation also reached, a fifth were over 10% lower with the rest in its lowest known form. RPBE's removal energies can be far below the others'. In one test each on Si, TiN and HfO₂, relaxing the slabs in RPBE at its own volume raised them by 1, 5 and 19% (up to 0.65 eV), which closed under a fifth of that difference. A second search, twice as hard and from another seed, ended over 0.05 eV a cell above or below the first in 3 of 78 plain overlayers, and in 33 of 76 rebuilt layers. Those 33 differed by a median 3% of the mean reaction energy (0.04 eV), and four by over 10%. On the same structures and one k-point, VASP differed from our DFT code by a mean 0.7% in both 173 reaction energies (0.01 eV) and 100 removal energies (0.03 eV). Lower structures can still have been missed. A rebuilt layer's shift of levels depends on the structure that its search ended in, which all the methods share. In 76 such layers a second search moved it by a mean 22% (0.24 eV) in r²SCAN+rVV10, and by up to 2 eV, with a change of sign. It moved 78 plain overlayers' shifts by a mean 4%, and seven of those by 0.05 to 0.5 eV.", "lowest_structure_in_r²SCAN+rVV10": "Back bonds broken in the cell: 4. Added atoms that lie beneath a neighbour, other than H on N, O or a halogen: 1. Atoms other than H, N, O, S and halogens that lie over 1.2 Å from the starting places that they best match: 1 Hf (up to 3.8 Å; 1 lifted by over 1.5 Å, and at most 2.8). Still whole: 0 of the 9 HCl. New bonds among the surface's own atoms: 2 Hf–O.", "reaction_energies_eV (negative is downhill)": [{"reaction": "HCl(g) → HCl(surface, split or whole)", "mean_from_the_starting_surface": {"r²SCAN+rVV10": -1.52, "RPBE": -0.69, "rev-vdW-DF2": -1.31, "HSE06": -1.21}, "methods_on_its_sign": "they agree", "mean_from_6_to_9_in_the_cell": {"r²SCAN+rVV10": -0.98, "RPBE": -0.58, "rev-vdW-DF2": -0.89, "HSE06": -0.82}}], "taking_off_an_atom": {"about": "The energy to take one atom of the surface into the gas, alone or with ligands from within 5 Å. PET-MAD-S ranked up to 12 unlike atoms that have enough within that reach, mostly with only their own and the nearest others, and DFT relaxed what the easiest of those left behind. That had no further search, so each value is an upper bound on its reaction's energy in this cell. A lone atom was taken from a modified site. Bonds and moves are net changes, since a like atom can drop into the hole. Only these products were tried.", "from_this_surface": [{"leaves_as": "HfCl₄(g)", "its_unpaired_electrons_in_r²SCAN+rVV10": 0, "energy_eV": {"r²SCAN+rVV10": 2.11, "RPBE": -0.69, "rev-vdW-DF2": 1.61, "HSE06": 0.88}, "methods_on_the_sign": "they disagree, though the two with dispersion agree", "bonds_cut": {"Hf–O": 2, "Hf–Cl": 3}, "net_bonds_gained_by_the_rest": {"Hf–O": -1}, "its_ligands": "It had 4 of its 4 ligands, but by the net change it left 1 of those behind, and took 1 from other atoms.", "atoms_tried": 5, "largest_move_of_the_rest_Å": 1.44}, {"leaves_as": "H₂O(g)", "its_unpaired_electrons_in_r²SCAN+rVV10": 0, "energy_eV": {"r²SCAN+rVV10": 1.77, "RPBE": 0.91, "rev-vdW-DF2": 1.52, "HSE06": 1.45}, "methods_on_the_sign": "they agree", "bonds_cut": {"Hf–O": 2, "O–H": 1}, "net_bonds_gained_by_the_rest": {"Hf–Cl": 1}, "its_ligands": "It had 1 of its 2 ligands, and took 1 from other atoms.", "atoms_tried": 11, "largest_move_of_the_rest_Å": 2.3}]}, "the_modified_layer": {"about": "All in r²SCAN+rVV10, as means over each group. For the surface's own atoms, two numbers are the values before and after the modification. Bonds are judged by distance. A back bond joins two of the starting surface's atoms, other than H and terminal groups, and counts as broken once it's 25% longer or another atom has gone into it. ICOHP (more negative for a stronger covalent bond, and not a bond energy) and the bond order ICOBI come from our DFT code's own, still provisional projection, and compare only between bonds of the same elements. Bader's charges are left out where their basins are in doubt. Löwdin's depend on the projection, and show only trends.", "added_atoms": [{"atoms": "6 Cl, bonded to 1 Hf", "height_over_those_Å": 1.5, "Bader_charge_e": -0.66, "Löwdin_charge_e": -0.33, "Cl–Hf": {"length_Å": 2.444, "range_Å": [2.33, 2.63], "ICOHP_eV": -4.8, "ICOBI": 0.79}}, {"atoms": "2 Cl, bonded to 2 Hf", "height_over_those_Å": 1.91, "Bader_charge_e": -0.68, "Löwdin_charge_e": -0.3, "Cl–Hf": {"length_Å": 2.632, "range_Å": [2.58, 2.71], "ICOHP_eV": -3.02, "ICOBI": 0.44}}, {"atoms": "1 Cl, bonded to 2 Hf, with at least one of those over 0.6 Å above it", "height_over_those_Å": -0.06, "Bader_charge_e": -0.71, "Löwdin_charge_e": -0.33, "Cl–Hf": {"length_Å": 2.613, "range_Å": [2.56, 2.67], "ICOHP_eV": -3.1, "ICOBI": 0.44}}, {"atoms": "9 H, bonded to 1 O", "height_over_those_Å": 0.77, "Bader_charge_e": 0.63, "Löwdin_charge_e": 0.39, "H–O": {"length_Å": 0.976, "ICOHP_eV": -9.03, "ICOBI": 0.72}}], "lowest_and_highest_added_atom_over_the_starting_top_Å": [-1.59, 3.35], "mean_distance_to_the_nearest_like_added_atom_Å": {"H": 2.59, "Cl": 3.28}, "the_surface's_atoms": [{"atoms": "2 Hf, bonded to 1 Cl of the added atoms", "rise_Å": -0.09, "Bader_charge_e": [2.66, 2.71], "change_of_Löwdin_charge_e": -0.01, "back_bonds_an_atom": {"before": 6.0, "kept": 6.0}, "kept_back_bonds": {"to": "O", "length_Å": [2.116, 2.12], "ICOHP_eV": [-4.99, -4.55], "ICOBI": [0.619, 0.531]}}, {"atoms": "3 Hf, bonded to 2 Cl of the added atoms", "rise_Å": 0.1, "Bader_charge_e": [2.64, 2.69], "change_of_Löwdin_charge_e": -0.04, "back_bonds_an_atom": {"before": 5.3, "kept": 5.0, "broken": 0.3}, "kept_back_bonds": {"to": "O", "length_Å": [2.085, 2.121], "ICOHP_eV": [-5.4, -4.66], "ICOBI": [0.68, 0.561]}}, {"atoms": "1 lifted Hf, bonded to 4 Cl of the added atoms", "rise_Å": 2.79, "Bader_charge_e": [2.65, 2.55], "change_of_Löwdin_charge_e": -0.33, "back_bonds_an_atom": {"before": 5.0, "kept": 2.0, "broken": 3.0}, "kept_back_bonds": {"to": "O", "length_Å": [1.966, 2.154], "ICOHP_eV": [-6.99, -4.05], "ICOBI": [0.936, 0.482]}}, {"atoms": "9 O, bonded to 1 H of the added atoms", "rise_Å": 0.03, "Bader_charge_e": [-1.29, -1.31], "change_of_Löwdin_charge_e": 0.01, "back_bonds_an_atom": {"before": 2.3, "kept": 2.0, "broken": 0.3, "new": {"Hf": 0.1}}, "kept_back_bonds": {"to": "Hf", "length_Å": [2.019, 2.118], "ICOHP_eV": [-6.33, -4.59], "ICOBI": [0.827, 0.534]}}], "broken_back_bonds_in_the_cell": 4}, "levels_eV": {"about": "The edges are the highest filled and lowest empty levels on the mesh, from the vacuum over the top face. The whole slab's are often states of its untreated back, so the upper half's take only levels with a third or more of their weight above about the starting slab's middle, and can jump by 1 eV or more as a level crosses that share. They are a thin slab's, which may be surface states, and aren't the bulk's ionisation energy or electron affinity.", "edges": {"r²SCAN+rVV10": {"before": {"whole_slab": [-7.71, -3.46], "upper_half": [-8.09, -3.24]}, "after": {"whole_slab": [-8.22, -4.32], "upper_half": [-8.22, -4.0]}}, "HSE06": {"before": {"whole_slab": [-8.45, -3.1], "upper_half": [-8.83, -2.92]}, "after": {"whole_slab": [-8.84, -4.0], "upper_half": [-8.84, -3.63]}}}, "rise_of_the_vacuum_level_over_the_held_atoms'_potential": {"r²SCAN+rVV10": 0.86, "RPBE": 0.92, "rev-vdW-DF2": 0.77, "HSE06": 0.9}}, "other_structures": {"others_that_r²SCAN+rVV10_relaxed_to_within_0.01_to_0.2_eV_a_cell": 0, "some_with_other_sites_or_bonds (which needn't be the next lowest)": [{"r²SCAN+rVV10_energy_above_this_one_eV_a_cell": 0.26, "added_atoms": "8 H bonded to 1 O; 4 Cl bonded to 1 Hf; 4 Cl bonded to 2 Hf; 1 Cl bonded to 1 H; 1 H bonded to 1 Cl. Broken bonds of the surface's own: 2. New ones: 2."}, {"r²SCAN+rVV10_energy_above_this_one_eV_a_cell": 0.67, "added_atoms": "9 H bonded to 1 O; 5 Cl bonded to 2 Hf; 4 Cl bonded to 1 Hf. Broken bonds of the surface's own: 7. New ones: 2."}, {"r²SCAN+rVV10_energy_above_this_one_eV_a_cell": 2.1, "added_atoms": "7 H bonded to 1 O; 3 Cl bonded to 1 Hf; 3 Cl bonded to 2 Hf; 2 Cl bonded to 1 H; 2 H bonded to 1 Cl; 1 Cl held by hydrogen bonds alone. Broken bonds of the surface's own: 0."}]}, "structure": {"about": "Relaxed in r²SCAN+rVV10, in Cartesian Å, and without its 52 deepest atoms.", "cell": [[10.179, 0.0, 0.0], [0.0, 10.368, 0.0], [0.0, 0.0, 29.0]], "added": ["Cl 1.35 1.44 15.38", "Cl 9.25 9.06 15.07", "Cl 2.57 8.54 14.49", "Cl 4.97 6.07 13.49", "H 9.25 1.75 13.31", "Cl 9.98 6.24 13.29", "H 8.23 8.54 13.01", "H 2.67 7.10 12.94", "Cl 7.97 3.58 12.86", "Cl 2.83 3.78 12.80", "H 6.81 6.20 12.68", "H 6.95 0.73 12.61", "H 5.71 4.32 12.42", "H 0.71 4.30 12.37", "Cl 2.61 0.81 12.22", "Cl 5.12 9.27 12.00", "H 4.87 0.88 10.86", "H 3.76 9.46 10.43"], "others": ["Hf 0.84 10.08 13.90", "O 9.65 0.96 12.94", "O 8.04 8.85 12.11", "O 2.62 6.88 11.98", "O 7.33 6.32 11.86", "O 0.50 9.29 11.84", "O 7.28 1.00 11.75", "O 5.51 4.13 11.49", "O 0.41 4.06 11.47", "Hf 9.02 5.42 11.18", "Hf 3.91 5.47 11.16", "Hf 9.06 0.10 11.12", "Hf 1.50 8.02 10.71", "Hf 6.78 7.97 10.68", "Hf 6.81 2.74 10.68", "Hf 1.76 2.66 10.67", "O 5.09 1.66 10.32", "O 0.10 1.51 10.29", "O 5.14 6.75 10.28", "O 0.01 6.78 10.27", "O 8.31 3.95 9.83", "O 3.22 3.96 9.82", "O 3.14 9.07 9.77", "O 8.29 9.12 9.66", "O 2.74 6.47 9.44", "O 7.86 6.50 9.39", "O 7.88 1.32 9.38", "O 2.67 1.41 9.24", "O 0.86 3.58 8.95", "O 5.89 8.80 8.95", "O 0.79 8.84 8.93", "O 5.96 3.55 8.93", "Hf 9.44 2.38 8.49", "Hf 4.31 7.54 8.48", "Hf 4.30 2.37 8.46", "Hf 9.38 7.57 8.42", "Hf 2.08 4.96 8.13", "Hf 7.16 4.95 8.12", "Hf 2.07 10.20 8.07", "Hf 7.16 10.16 8.07", "O 0.46 6.18 7.67", "O 5.55 6.17 7.67", "O 5.53 0.98 7.66", "O 0.44 1.00 7.62"]}, "run_times": ["r²SCAN+rVV10 relaxation of the starting surface in our DFT code, with other functionals' single points, 2 runs (96 atoms): 621 to 896 s each on 16 vCPUs (AMD EPYC).", "r²SCAN+rVV10 relaxations of a gas in our DFT code, with other functionals' single points, 3 runs (2 to 5 atoms): 191 to 800 s each on 8 vCPUs (AMD EPYC).", "relaxations with the treatment undone, on the learned potential PET-MAD-S (1.6): 47 s on 16 vCPUs (AMD EPYC 9755).", "HSE06 single points in our DFT code, from r²SCAN+rVV10's states (96 atoms): 2,019 s on 32 vCPUs (Intel Xeon).", "basin hopping on the learned potentials PET-MAD-XS and PET-MAD-S (1.6), 3 runs (114 atoms): 3,226 to 4,465 s each on 16 vCPUs (AMD EPYC).", "random changes to structures, with no calculation: 6 s on 4 vCPUs (AMD EPYC).", "relaxations with a learned potential, and not DFT, 4 runs (114 atoms): 2 to 47 s each on one shared H100.", "r²SCAN+rVV10 relaxations of a coverage's candidates in our DFT code, with other functionals' single points, 2 runs (114 atoms): 1,288 to 7,404 s each on 16 vCPUs (AMD EPYC 9755).", "r²SCAN+rVV10 relaxations of the surfaces that products leave behind, in our DFT code, with other functionals' single points (109 atoms): 3,964 s on 16 vCPUs (AMD EPYC 9755).", "HSE06 single points in our DFT code, from r²SCAN+rVV10's states (114 atoms): 129 s on one H100."]}